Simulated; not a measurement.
{"formula": "CoCr2O4", "space_group": "Fd-3m", "property": "relaxed structure and ground state", "method": {"name": "r²SCAN", "program": "VASP 6.6.1", "in_general": "The crystal is relaxed with density functional theory in VASP, a plane-wave PAW code, using r²SCAN, a meta-GGA functional, with spin. DFT starts from a learned potential's guess (PET-MAD or PET-OMat) where that lies near the starting structure, and from the starting structure too where the guess goes far. A few collinear magnetic orders are tried wherever a moment survives, and the relaxation keeps the starting symmetry unless such an order lowers it. All this is at 0 K, for perfectly ordered crystals, without zero-point energy, spin–orbit coupling, a Hubbard U or long-range dispersion forces. VASP gives the energies, forces and stresses, and our own optimiser moves the atoms and the cell, with the stress corrected for the finite cutoff."}, "values": {"volume_Å3_per_atom": 10.28, "density_g_per_cm3": 5.24, "formation_energy_eV_per_atom": -2.144, "cohesive_energy_eV_per_atom": 5.41, "band_gap_eV": 1.69, "least_direct_gap_eV": 1.71, "magnetic_order": "ferrimagnetic", "net_spin_moment_μB_per_formula_unit": 3.0, "largest_atomic_spin_moment_μB": 2.42}, "structure": {"origin_choice": 2, "cell": {"a": 8.318}, "sites": [["Co", "8a", 0.125, 0.125, 0.125], ["Cr", "16d", 0.5, 0.5, 0.5], ["O", "32e", 0.2614, 0.2614, 0.2614]], "relaxed_in": "r²SCAN", "starting_structure": "a measured one from the Crystallography Open Database", "before_relaxation": {"space_group": "Fd-3m", "origin_choice": 2, "cell": {"a": 8.335}, "sites": [["Co", "8a", 0.125, 0.125, 0.125], ["Cr", "16d", 0.5, 0.5, 0.5], ["O", "32e", 0.261, 0.261, 0.261]]}}, "measured": ["Measured at an unlisted temperature: a = 8.335 Å (Polyhedron, 1986; COD 9013147). The relaxed volume is 0.6% smaller. In the measured cell, the relaxed fractional coordinates put every atom within 0.01 Å of its measured place."], "notes_on_the_results": {"notes": ["Relaxed CoCr₂O₄: space group Fd-3m, 14 atoms in the primitive cell, 10.28 Å³ per atom, 5.24 g/cm³", "Neighbours: Co has 4 O at 1.97 Å [CoO₄ tetrahedron]. Cr has 6 O at 1.99 Å [CrO₆ octahedron, angles 84 to 96°]. O has 1 Co at 1.97 Å and 3 Cr at 1.99 Å. The shortest Cr–Cr distance is 2.94 Å, Co–Cr 3.45 Å and Co–Co 3.60 Å.", "Formation energy: −2.144 eV per atom, from ferromagnetic fcc Co (space group Fm-3m, lower in r²SCAN than its usual form), antiferromagnetic bcc Cr (space group Im-3m) and O₂ molecules.", "Cohesive energy: 5.41 eV per atom, from free atoms. The elements' own are Co 4.70, Cr 3.47, O 2.81.", "Magnetism: ferrimagnetic, with a net moment of 3.00 μB per formula unit (μ₀M = 0.486 T). Spins are parallel out to 2.94 Å, and opposed in all of the Co–Cr pairs at 3.45 Å and in none of the Co–Co pairs at 3.60 Å. The moments within atomic spheres, whose radii are about 0.4 of each atom's shortest bond and so grow with it, are Co −2.40, Cr 2.42, O −0.03 μB.", "This is the lowest state found from 11 collinear starts. On the structure relaxed from parallel spins, rougher runs with fewer k-points give the states these energies in meV per Co or Cr atom, by the share of pairs that are opposed: this order (none of Cr–Cr at 2.95 Å, all of Co–Cr at 3.46 Å and none of Co–Co at 3.62 Å), −80; half of Cr–Cr at 2.95 Å, 3/4 of Co–Cr at 3.46 Å and none of Co–Co at 3.62 Å, −75; 2/3 of Cr–Cr at 2.95 Å, half of Co–Cr at 3.46 Å and half of Co–Co at 3.62 Å, −63; parallel, 0. With each relaxed and with the full k-points, this state lies 83 meV per Co or Cr atom below parallel spins. The list leaves out further states, from −63 up.", "Band gap (r²SCAN): 1.69 eV, indirect, from a point near k = (0.81, 0.33, 0.05) to a point near k = (0.9, 0, 0). At their nearest, the two edges' k-points lie 0.26 Å⁻¹ apart. Both edges belong to the majority spin. The least direct gap within one spin is 1.71 eV, at a point near k = (0.9, 0, 0). Here k is in the reciprocal axes of the conventional cell."]}, "run_times": {"this_calculation": ["VASP, r²SCAN single point, 14 runs: from 93 s (14 atoms, 3×3×3 k-mesh, light settings) to 25 min (28 atoms, 32 k-points, spin-polarised, light settings) on 4 vCPUs, summing to 79 min.", "VASP, r²SCAN single point, 2 runs (spin-polarised): 5.5 min (14 atoms, 5×5×5 k-mesh) and 12 min (28 atoms, 32 k-points, light settings) on 16 vCPUs.", "The learned potential PET-OMat, finite-difference Hessian to precondition DFT's relaxation, 4 runs (14 atoms): 4 to 12 s each on 4 vCPUs (AMD EPYC), summing to 27 s.", "VASP, r²SCAN relaxation, 2 runs (14 atoms, 3×3×3 k-mesh, spin-polarised): 6.0 min (2 steps) and 10 min (3 steps) on 4 vCPUs.", "VASP, r²SCAN relaxation, 2 runs (14 atoms, spin-polarised, 2 steps): 3.4 min (3×3×3 k-mesh) and 6.1 min (5×5×5 k-mesh) on 16 vCPUs (Intel Xeon).", "VASP, r²SCAN single point with band energies (14 atoms, 5×5×5 k-mesh, bands at 60 k-points, spin-polarised): 7.8 min on 16 vCPUs (Intel Xeon).", "Together these used 16 vCPU-hours."]}}